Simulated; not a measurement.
{"formula": "YCoGe3", "space_group": "I4mm", "property": "optical response and colour of a metal", "method": {"name": "r²SCAN", "program": "dft", "known_error": "In our tests on 21 metals, its reflectance near 633 nm missed the measured one by 4 percentage points in the median, but by 19 to 28 in copper, TiN and AuAl₂, and in an earlier test by 38 in VN."}, "notes": ["The spectrum is that of independent particles, without local fields or spin–orbit coupling. The free electrons' damping isn't calculated, but taken as 0.1 eV. The transitions between bands are smeared by 0.1 eV, and their lifetimes, which would smooth peaks and dips, are left out.", "A reflectance is a flat surface's at normal incidence, and the colour is that of its mirror reflection in daylight. They and ε are means over polarisations. The film is free-standing and has that mean ε, and the sunlight is AM1.5G. The sphere is far smaller than the wavelength, and a value for a range is a mean over photon energy.", "The lowest plasmon is taken as the first energy at which ε₁ rises through zero with an ε₂ under 2, or under 5 if that zero is sharp. The strongest peak of energy loss can lie far higher. Over 8 eV ε₁ often grazes zero, so the plasmon can be many eV wide, and another zero could have counted. Its energy hasn't been tested against measurement.", "The remaining notes are on the crystal's structure and ground state.", "r²SCAN puts the magnetic metals Cr, Fe and Co too low in energy beside many of their compounds, so one that has been made can seem unstable, most of all where that element is among its competing phases."], "structure": {"cell": {"a": 4.236, "c": 9.738}, "sites": [["Y", "2a", 0, 0, 0], ["Co", "2a", 0, 0, 0.332], ["Ge", "2a", 0, 0, 0.5615], ["Ge", "4b", 0, 0.5, 0.238]], "relaxed_in": "r²SCAN", "starting_structure": "a calculated one from the Alexandria database"}, "values": {"unscreened_plasma_energy_of_free_electrons_eV": 3.56, "polarisation_of_plasmon_and_onset": "none, as they are those of the mean ε", "lowest_plasmon_eV": 16.64, "interband_onset_eV": null, "reflectance_percent": {"450 nm": 55, "550 nm": 58, "633 nm": 59, "650 nm": 59}, "permittivity_at_633_nm": {"ε1": 1.5, "ε2": 28}, "interband_ε2": {"0.5 eV": 29, "0.75 eV": 45, "1 eV": 24, "1.25 eV": 29, "1.5 eV": 43, "2 eV": 27, "3 eV": 17, "5 eV": 11}, "colour_CIELAB": {"L*": 81, "a*": -1, "b*": 3, "C*": 3}, "sunlight_absorbed_by_an_opaque_piece_percent": 42, "daylight_through_a_10_nm_film_percent": 16, "width_of_hyperbolic_range_eV": 0.0, "absorption_of_a_small_sphere_in_water_um2_per_um3": {"400 to 700 nm": 12, "700 to 1350 nm": 3.3}, "mean_interband_ε2_from_800_to_2500_nm": 34}, "ground_state": {"method": "r²SCAN", "program": "dft", "energy_above_hull_meV_per_atom": 31, "magnetic_order": "none"}, "notes_on_the_results": {"notes": ["The mean ε₁ first rises through zero at 0.50 eV, but with an ε₂ of 39 that is too damped to count as a plasmon. The lowest zero that is sharp, or has little loss, is the plasmon at 16.64 eV.", "Up to 8 eV, the mean ε₂ of the transitions between bands has local peaks of 45 at 0.7 eV and 43 at 1.5 eV. It is already over 1 at 0.3 eV, the lowest energy that is looked at, so no onset is given. A clear window, in which it stays under 1 just above the plasmon, is looked for only where the plasmon lies under 5 eV.", "At 633 nm, by axis, ε is −1.7 + 28i across c and 7.8 + 29i along c. Depending on the polarisation, it reflects 60% across c and 56% along c, a contrast of 4 points.", "The absorption of a small sphere of it in water has no strong, clear peak between 0.5 and 5 eV, but rises to 48 μm² per μm³ by 5 eV. The sphere's plasmon needs ε₁ near −3.5 and a small ε₂.", "From 3.53 eV to 4.01 eV, ε₁ is negative for one polarisation and positive for another, and that is the widest of several such stretches. But to count as hyperbolic it has to be larger in size than ε₂ in both, and no such range is 0.05 eV wide. Within that stretch it comes nearest at 3.80 eV, where ε is −2.6 + 15i across c and 0.96 + 15i along c.", "The remaining notes are on the crystal's structure and ground state.", "The crystal lies 31 meV per atom above another structure of this formula, one built by analogy with a form of YNiGe₃, in space group Cmmm."]}, "run_times": {"this_property": ["r²SCAN single point with independent-particle optics (5 atoms, 800 k-points, 400-point k-mesh for the optics, 73 bands, k·p interpolation between the k-points): 61 s on 4 vCPUs (AMD EPYC)."]}}